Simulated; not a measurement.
{"material": "P6₃/mmc BN(0001) on monolayer HfSe₂", "what": "A dielectric film's permittivity, and the inverse capacitance of its ideal interface, calculated in r²SCAN+rVV10", "check_against_measurements": "The interface capacitance from this method failed its check against measurements, so it is only an ideal, abrupt interface's and shouldn't be taken for a real device's. On six measured capacitors it did worse than guessing, being about 60 m²/F too low for two of amorphous Al₂O₃, for which sapphire stood in, and from 7 too low to 9 too high for the others. The permittivities were far better than guessing, but also missed the bars that were set beforehand: the static one through a few crystals with soft modes, and the electronic one narrowly.", "cell": {"method": "Both lattices are from r²SCAN+rVV10 in VASP, and the channel is strained to fit the film. This is the pair's smallest fit, whose faces needn't be those that would grow. The learned potential PET-MAD, with D3's dispersion, relaxed 32 placings and chose the endings and how the two lie, on a thicker channel that was then cut to one layer. r²SCAN+rVV10 in our DFT code then relaxed the stack to 0.01 eV/Å, within any symmetry that it nearly had, and with the channel's furthest plane of atoms held where that potential left it. The DFT runs have no spin. It wasn't searched for unstable modes, and nothing tests whether the two would react.", "film": {"bulk_lattice_lengths_A": [2.502, 2.502, 6.471], "atoms": 112, "thickness_between_outer_atoms_A": 22.9, "plane_at_the_interface_before_relaxing": "7 B and 7 N"}, "channel": {"bulk_lattice_lengths_A": [3.755, 3.755, 6.19], "atoms": 9, "thickness_between_outer_atoms_A": 3.1, "plane_at_the_interface_before_relaxing": "3 Se", "strain_in_the_plane": "+1.8% and +1.8%"}, "shortest_distance_across": "3.41 Å, from the channel's Se to the film's B"}, "definitions": "The permittivity is along the film's normal. For a film of thickness t, 1/C per area is t/(ε ε₀) plus this one interface's inverse capacitance, and a capacitor's other interface adds its own. t counts from where the film would begin if all its atoms had the density of its middle, and each Å by which that plane is moved into the film adds 11.29/ε m²/F. A negative value only means that the film acts thinner than t. The added oxide thickness is the same quantity in Å of SiO₂. The channel's quantum capacitance is left out, and is a further term in series, which can be far larger. Here t counts from 1.78 Å above the channel's highest atom. Our DFT code's own output counts t from the input's dielectric_boundary, midway between the two sides, so it prints another value.", "with_relaxed_ions": {"method": "r²SCAN+rVV10, on 6×6 k-points with 0.026 eV of Fermi–Dirac smearing. A charged sheet over the film draws in 3×10¹² electrons per cm², and the values come from a straight line through the potential's change in the film. The ions relax in its field, at 0 K, with the film free along its normal and in shear but clamped in its plane. Constant forces cancel those that the first relaxation left.", "program": "Our DFT code (PAW, 500 eV)", "known_error": "The permittivity was a median of 4% from measurements at room temperature, on 39 crystals, but four of the five measured above 30 came out 18 to 110% too high. The inverse capacitance failed its check, and in trials on about 40 stacks a thicker film, a tighter relaxation or an electrode's finer k-mesh moved it by up to 0.8 m²/F, but for one that then fell into another structure.", "errors_from_the_lines_bend_and_any_leak_alone": {"permittivity": 0.001, "inverse_capacitance_m2_per_F": 0.01}, "static_permittivity": 3.26, "inverse_interface_capacitance_m2_per_F": 8.0, "added_oxide_thickness_A": 2.8}, "with_frozen_ions": {"method": "r²SCAN+rVV10, on 6×6 k-points with 0.026 eV of Fermi–Dirac smearing. A charged sheet over the film draws in 3×10¹² electrons per cm², and the values come from a straight line through the potential's change in the film. The ions are frozen.", "program": "Our DFT code (PAW, 500 eV)", "known_error": "The permittivity was 5% too high on average, against 36 measured crystals. This inverse capacitance wasn't compared with measurements. A k-mesh twice as fine moved it by up to 0.3 m²/F on ten electrodes. VASP repeated it within 0.5 on five of the six stacks that had a value in both codes.", "errors_from_the_lines_bend_and_any_leak_alone": {"permittivity": 0.0005, "inverse_capacitance_m2_per_F": 0.009}, "electronic_permittivity": 2.73, "inverse_interface_capacitance_m2_per_F": 8.3, "added_oxide_thickness_A": 2.9}, "bulk_crystal": {"method": "The dielectric response of the film's bulk crystal in r²SCAN+rVV10, along the film's normal, at 0 K and in a fixed cell", "program": "our DFT code", "known_error": "Against measurements, the electronic value was 5% too high on average (41 crystals). The static one was a median of 5% off (43), but up to 60% too high where a mode is soft, and over three times too high in rutile.", "pressure_at_this_lattice_GPa": -0.4, "static_permittivity": 3.34, "electronic_permittivity": 2.77}, "structure": {"about": "As relaxed above. The first 112 atoms are the film's.", "cell_in_the_plane_A": [[-1.251, 6.501], [-5.005, -4.334]], "symbols": "B N B N B N B N B N B N B N B N B N B N B N B N B N B N B N B N B N B N B N B N B N B N B N B N B N B N B N B N B N B N B N B N B N B N B N B N B N B N B N B N B N B N B N B N B N B N B N B N B N B N B N B N B N B N B N B N Se Hf Se Se Hf Se Se Hf Se", "positions_A": "-3.92 -0.63 35.36; -2.67 -1.35 35.36; -2.67 -1.35 32.07; -3.92 -0.63 32.07; -3.92 -0.62 28.80; -2.66 -1.34 28.80; -2.66 -1.33 25.54; -3.91 -0.61 25.54; -3.90 -0.60 22.27; -2.65 -1.32 22.27; -2.64 -1.32 19.00; -3.89 -0.59 19.00; -3.88 -0.59 15.73; -2.63 -1.31 15.73; -2.63 -1.31 12.45; -3.88 -0.59 12.46; -5.17 1.54 35.36; -3.92 0.82 35.36; -3.92 0.82 32.07; -5.17 1.54 32.07; -5.17 1.55 28.80; -3.92 0.82 28.80; -3.91 0.83 25.54; -5.16 1.56 25.54; -5.15 1.57 22.27; -3.90 0.84 22.27; -3.89 0.85 19.00; -5.14 1.57 19.00; -5.13 1.58 15.73; -3.88 0.86 15.73; -3.88 0.86 12.46; -5.13 1.58 12.46; -2.67 1.54 35.36; -1.42 0.82 35.36; -1.42 0.82 32.07; -2.67 1.54 32.07; -2.66 1.55 28.80; -1.41 0.82 28.80; -1.41 0.83 25.54; -2.66 1.56 25.54; -2.65 1.57 22.27; -1.40 0.84 22.27; -1.39 0.85 19.00; -2.64 1.57 19.00; -2.63 1.58 15.73; -1.38 0.86 15.73; -1.37 0.86 12.46; -2.63 1.58 12.45; -3.92 3.70 35.36; -2.67 2.98 35.36; -2.67 2.99 32.07; -3.92 3.71 32.07; -3.92 3.71 28.80; -2.66 2.99 28.80; -2.66 3.00 25.54; -3.91 3.72 25.54; -3.90 3.73 22.27; -2.65 3.01 22.27; -2.64 3.02 19.00; -3.89 3.74 19.00; -3.88 3.75 15.73; -2.63 3.02 15.73; -2.62 3.03 12.47; -3.88 3.75 12.45; -5.17 -2.80 35.36; -5.17 2.98 35.36; -5.17 2.99 32.07; -5.17 -2.79 32.07; -5.17 -2.79 28.80; -5.17 2.99 28.80; -5.16 3.00 25.54; -5.16 -2.78 25.54; -5.15 -2.77 22.27; -5.15 3.01 22.27; -5.14 3.02 19.00; -5.14 -2.76 19.00; -5.13 -2.75 15.73; -5.13 3.02 15.73; -5.13 3.03 12.45; -5.13 -2.75 12.46; -1.42 3.70 35.36; -5.17 -1.35 35.36; -5.17 -1.35 32.07; -1.42 3.71 32.07; -1.41 3.71 28.80; -5.17 -1.34 28.80; -5.16 -1.33 25.54; -1.41 3.72 25.54; -1.40 3.73 22.27; -5.15 -1.32 22.27; -5.14 -1.32 19.00; -1.39 3.74 19.00; -1.38 3.75 15.73; -5.13 -1.31 15.73; -5.13 -1.31 12.47; -1.37 3.75 12.49; -1.42 -0.63 35.36; -1.42 5.15 35.36; -1.42 5.15 32.07; -1.42 -0.63 32.07; -1.41 -0.62 28.80; -1.41 5.16 28.80; -1.41 5.17 25.54; -1.41 -0.61 25.54; -1.40 -0.60 22.27; -1.40 5.18 22.27; -1.39 5.19 19.00; -1.39 -0.59 19.00; -1.38 -0.59 15.73; -1.38 5.19 15.73; -1.37 5.19 12.47; -1.37 -0.59 12.45; -5.00 0.82 6.00; -0.83 -0.62 7.53; -1.67 3.71 9.05; -1.25 1.55 6.00; -3.33 2.27 7.53; -2.92 0.10 9.05; -2.50 -2.07 6.00; -4.58 -1.34 7.53; -4.17 -3.51 9.05"}, "run_times": ["structure search with the learned potential PET-MAD and D3 (130 atoms): 512 s on 16 vCPUs (AMD EPYC).", "r²SCAN+rVV10 relaxation of the stack in our DFT code (121 atoms): 531 s on 16 vCPUs (AMD EPYC).", "r²SCAN+rVV10 gating of the stack with frozen ions in our DFT code (121 atoms): 526 s on 16 vCPUs (AMD EPYC).", "r²SCAN+rVV10 gating of the stack with relaxed ions in our DFT code (121 atoms): 1,106 s on 32 vCPUs (AMD EPYC).", "r²SCAN+rVV10 dielectric response of the bulk crystal in our DFT code (4 atoms): 15 s on 16 vCPUs (AMD EPYC)."]}